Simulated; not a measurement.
{"formula": "Na3CuO2", "space_group": "Ibam", "property": "electric field gradients and quadrupole couplings", "method": {"name": "r²SCAN", "program": "dft", "known_error": "In our tests on 74 crystals, 83 quadrupole couplings of various elements lay typically 10% from the measured ones, and within 25% four times in five, though small ones can be far off."}, "notes": ["The gradients are for atoms at rest. Vzz is the tensor's principal value of largest size. A coupling is the size of eQVzz/h, for the isotope's tabulated quadrupole moment Q (Stone, IAEA, INDC(NDS)-0833, 2021). A site's number counts its element's sites in the structure's order.", "The remaining notes are on the crystal's structure and ground state.", "r²SCAN binds monovalent Cu in oxides too weakly against divalent Cu and the metal, by about 0.1 eV for each Cu atom in our test against measurement. So it makes Cu₂O unstable against CuO and Cu, though the real one is stable.", "r²SCAN puts Cu's and Ag's filled d levels too high, so such a compound's gap is typically 0.8 to 1.5 eV too narrow, and can close."], "caution": "Some of these results are doubtful; see the notes after them.", "structure": {"cell": {"a": 5.251, "b": 10.404, "c": 5.902}, "sites": [["Na", "4a", 0, 0, 0.25], ["Na", "8g", 0, 0.2618, 0.25], ["Cu", "4d", 0.5, 0, 0], ["O", "8j", 0.2482, 0.1257, 0]], "relaxed_in": "r²SCAN", "starting_structure": "a calculated one from the Open Quantum Materials Database"}, "values": {"sites": {"Na1": {"Vzz_1e21_V_per_m2": 1.02, "asymmetry": 0.07, "isotope": "23Na", "quadrupole_coupling_size_MHz": 2.56, "highest_NQR_line_MHz": 1.28}, "Na2": {"Vzz_1e21_V_per_m2": 1.09, "asymmetry": 0.89, "isotope": "23Na", "quadrupole_coupling_size_MHz": 2.74, "highest_NQR_line_MHz": 1.54}, "Cu": {"Vzz_1e21_V_per_m2": -8.86, "asymmetry": 0.72, "Vzz_axis": "towards a neighbouring O", "isotope": "63Cu", "quadrupole_coupling_size_MHz": 47.1, "highest_NQR_line_MHz": 25.5}, "O": {"Vzz_1e21_V_per_m2": 5.9, "asymmetry": 0.08, "isotope": "17O", "quadrupole_coupling_size_MHz": 3.65, "highest_NQR_line_MHz": 1.09}}}, "ground_state": {"method": "r²SCAN", "program": "dft", "energy_above_hull_meV_per_atom": 7, "magnetic_order": "none"}, "notes_on_the_results": {"notes": ["By Löwdin's projections, Cu's d orbitals hold 9.65 electrons, and dxy + dx²−y² − (dxz + dyz)/2 − dz² is +0.32, with z along the axis of Vzz. These counts move charge from anions to cations, so they compare only between sites with like neighbours, and to about 0.03 electron. A positive imbalance makes Vzz more positive, but uneven p orbitals, which aren't counted, often outweigh it.", "Where the asymmetry is near 1, Vzz's sign and axis say little.", "The remaining notes are on the crystal's structure and ground state.", "The crystal lies 7 meV per atom above another structure of this formula, one from the Materials Project in space group P4_2/mnm."]}, "run_times": {"this_property": ["r²SCAN single point with electric field gradients (12 atoms, 240 k-points): 16 s on 4 vCPUs (Intel Xeon).", "r²SCAN single point (12 atoms, 240 k-points): 27 s on 4 vCPUs (Intel Xeon).", "Together these used 2.9 vCPU-minutes."]}}